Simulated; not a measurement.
{"formula": "CaMnO2Cl", "space_group": "C2/m", "property": "magnetocrystalline anisotropy and orbital moments", "method": {"name": "r²SCAN with spin–orbit coupling, in the projected form, by second variation", "program": "dft", "known_error": "Our tests hardly cover such a crystal, and so don't give its error. r²SCAN has no unique form for spins that can tilt. On 60 random magnets with small cells, in the DFT code but with older PAW data and coarser k-meshes, the spin–orbit part in its multicollinear form, which we trust less, differed from the projected form's by a median of 21%, and had the other sign for 6. In the projected form, second variation came within 10% of self-consistent runs for 56 of the 58 of those that had both."}, "notes": ["None of the insulators with first-row d³ or high-spin d⁵ ions that we set against measurement had a measured anisotropy over 0.3 meV per magnetic atom. Where the calculated one was larger, PBE and r²SCAN have differed by as much as a factor of two or three.", "The anisotropy is for 0 K, and includes the dipolar energy. We haven't tested the orbital moments against measurements.", "An element's sites are numbered as they come in the structure.", "The remaining notes are on the crystal's structure and ground state.", "In our tests on oxides, the gap in r²SCAN with a U missed measured ones by 0.5 eV on average, and was about as often too wide as too narrow.", "r²SCAN+U can choose the wrong magnetic order, or give one to a crystal that really has none."], "caution": "Some of these results are doubtful; see the notes after them.", "structure": {"cell": {"a": 9.826, "b": 3.803, "c": 8.922, "beta": 103.35}, "sites": [["Ca", "4i", 0.1034, 0, 0.2939], ["Mn", "4i", 0.3525, 0, 0.9755], ["O", "4i", 0.1947, 0, 0.0682], ["O", "4i", 0.4746, 0, 0.8424], ["Cl", "4i", 0.1641, 0, 0.6212]], "relaxed_in": "r²SCAN+U (U = 1.7 eV on Mn)", "starting_structure": "a calculated one, made by putting other elements into a structure from the Materials Project or the Crystallography Open Database and relaxing it with the learned potential PET-OMat"}, "values": {"anisotropy_constant_MJ_per_m3": 0.69, "anisotropy_energy_meV_per_magnetic_atom": 0.35, "easy_axis": "[304]", "hard_axis": "[1 0 −0.81]", "direction_is_clear_of_the_known_error": null, "orbital_moments_μB": {"spins along [304]": {"Mn": -0.019, "O2": -0.003}, "spins along b": {"Mn": -0.006, "O2": -0.001}}}, "ground_state": {"method": "r²SCAN+U", "program": "dft", "energy_above_hull_meV_per_atom": 13, "magnetic_order": "antiferromagnetic"}, "notes_on_the_results": {"notes": ["In the calculated order, spins are opposed in all of the Mn–Mn pairs at 2.83 Å and in all at 2.88 Å. The real crystal's pattern can be another.", "These values may be far off, even in sign, since it is an insulator whose Mn has 4 of one spin's d orbitals, and none of the other's, over 80% full.", "Spin–orbit coupling is added to the collinear state by second variation. In r²SCAN the spin moments within atomic spheres are Mn ±3.17, O2 ±0.06 μB. This calculation leaves out the U, so its moments and gap differ from the ground state's. Without spin–orbit coupling, and on a rough k-mesh, the gap is about 1.2 eV.", "The easiest direction comes out as [304]. Spins along b cost 0.350 meV per magnetic atom more, and along [1 0 −0.81], the hardest, 0.678. The barrier between the first two is K = 0.69 MJ/m³.", "In meV per magnetic atom, the energy along b less that along [304] is made of +0.362 from spin–orbit coupling in second variation and −0.012 from the dipolar fields between the atoms (without a sample's shape). Half the change in each element's spin–orbit energy is Ca +0.001, Mn +0.377, O −0.014, Cl +0.000. That splits what two elements cause together equally between them, and would add up to the first part if second order were exact.", "Orbital moments are means over a site's atoms, projected on orthogonalised (Löwdin) atomic orbitals, in second variation, and positive where parallel to the atom's spin.", "The dipolar part is summed over the spin density of the run without spin–orbit coupling. It leaves out each atom's field on itself, taking an atom to be all the points that lie nearest to it. With touching spheres as the atoms, it would be +0.006 meV per magnetic atom, in place of −0.012.", "In its projected form, r²SCAN sees the spin density only along the direction that is being tested, so a tilt of the spins away from that direction has no exchange field.", "The finest k-mesh has 480 points, with a smearing of 0.05 eV. The directions are compared by their free energies at that smearing. The PAW data and the cutoff, of 594 eV, are the defaults of the DFT code."]}, "run_times": {"this_property": ["r²SCAN single point (10 atoms, 60 k-points, spin-polarised): 19 s on 4 vCPUs (Intel Xeon).", "NumPy and SciPy, dipolar sum over the spin density: 6 s on 4 vCPUs (Intel Xeon).", "r²SCAN single point with force-theorem magnetic anisotropy, continued from the converged state, 2 runs (10 atoms, 60 k-points, spin-polarised): 48 s and 2.8 min (480-point k-mesh for the non-self-consistent bands) on 4 vCPUs (Intel Xeon).", "Together these used 16 vCPU-minutes."]}}